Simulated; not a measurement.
{"formula": "Sr3Pt2Zn3", "space_group": "Cmcm", "property": "Bader charges", "method": {"name": "r²SCAN, with Bader's analysis of the density", "program": "our DFT code", "known_error": "In our tests on over 100 crystals, our DFT code's and VASP's mean charges of an element differed by 0.01 e in the median, and by about 0.3 e at most, in perchlorates, where our DFT code's match a calculation with all the electrons."}, "notes": ["Sites are numbered by element in the order of the structure's list, and are given only where an element's atoms differ by 0.05 e or more.", "A Bader charge is not an oxidation state: in a salt it's usually smaller, and in an alloy it also counts how the atoms share the space.", "Our own script averages the atoms' charges, and gives any maximum of the density on a bond between two like atoms of a non-metal or metalloid to those atoms.", "Electrons between the atoms, as in an electride, count as an atom's unless the density has a maximum there.", "The values leave out spin–orbit coupling."], "values": {"mean_charges_e": {"Sr": 1.32, "Pt": -1.58, "Zn": -0.27}, "charges_of_unlike_sites_e": {"Zn1": -0.63, "Zn2": -0.09}, "mean_basin_volumes_Å3": {"Sr": 20.8, "Pt": 31.5, "Zn": 23.8}}, "structure": {"cell": {"a": 4.399, "b": 11.295, "c": 15.839}, "sites": [["Sr", "4c", 0, 0.1383, 0.25], ["Sr", "8f", 0, 0.4299, 0.1042], ["Pt", "8f", 0, 0.2803, 0.6089], ["Zn", "4c", 0, 0.8332, 0.25], ["Zn", "8f", 0, 0.1615, 0.0357]], "relaxed_in": "r²SCAN", "starting_structure": "a calculated one from the Alexandria database"}, "ground_state": {"method": "r²SCAN", "program": "our DFT code", "energy_above_hull_meV_per_atom": 0, "magnetic_order": "none"}, "run_times": {"this_property": ["Our DFT code, r²SCAN single point with Bader charges (16 atoms, 288 k-points): 24 s on 16 vCPUs (AMD EPYC)."]}}